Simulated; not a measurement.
{"formula": "Sr2Au4In5", "space_group": "Immm", "property": "orbital make-up of the electronic states", "method": {"name": "r²SCAN, with Löwdin's projections of the states", "program": "our DFT code", "known_error": "In our tests on 61 crystals, our DFT code and VASP agreed within 0.05 eV on a centre and 1 point on a share nine times in ten, but another choice of orbitals often changes a share by 10 to 60% of itself, and typically moves a centre by 0.1 eV, or by 0.3 for an early metal's d and 0.7 for a metal's p."}, "notes": ["Our DFT code projects the states on free atoms' orbitals, made orthogonal by Löwdin's method, and our own script averages over energy, so counts and shares are approximate.", "A shell's centre is the mean energy of the middle 80% of its filled states, over all its element's atoms, and its marks are the means around their 10% and 90% points. Its count includes its share of the bonds, so a formally empty shell has one too.", "Energies are from the Fermi level, and states are counted down to −12 eV, or −17 for In 5s and In 5p. A shell may have gaps between its marks, so its centre is a mean and needn't be a level. Weight in a distant band can pull a mark far out, and the centre too.", "Densities of states are of both spins, and are converged to about 5%, except beside narrow peaks and in dips. Those at the Fermi level are averaged over about 0.1 eV, so beside a steep edge they take in its tail.", "The rest of the states lies in shells that aren't named, such as most elements' outer s, or in no orbital, as between the atoms. Most metals' empty p shells aren't projected on, so their neighbours' counts and shares take in part of that weight.", "The empty d shell of Sr is projected on for the shares, and not for the counts.", "The d shell of Sr is wide enough to take in part of the neighbours' states, so its weight at the Fermi level can be too high.", "These states are calculated without spin–orbit coupling, which would split Au 5d and In 5p."], "structure": {"cell": {"a": 6.101, "b": 9.278, "c": 9.431}, "sites": [["Sr", "4i", 0, 0, 0.2183], ["Au", "8l", 0, 0.3372, 0.2518], ["In", "2b", 0, 0.5, 0.5], ["In", "8n", 0.2508, 0.3148, 0]], "relaxed_in": "r²SCAN", "starting_structure": "a calculated one from the Alexandria database"}, "values": {"filled_shells": {"Au 5d": {"electrons_per_atom": 9.7, "centre_eV": -4.69, "lower_mark_eV": -5.6, "upper_mark_eV": -3.5}, "In 5s": {"electrons_per_atom": 1.3, "centre_eV": -5.49, "lower_mark_eV": -8.4, "upper_mark_eV": -1.4}, "In 5p": {"electrons_per_atom": 2.3, "centre_eV": -3.02, "lower_mark_eV": -6.9, "upper_mark_eV": -0.4}}, "states_at_the_fermi_level_per_eV_per_atom": 0.36, "mean_states_per_eV_per_atom_in_ranges_from_the_fermi_level": {"−1.5 to 0 eV": 0.39, "−0.3 to 0 eV": 0.43, "0 to 0.3 eV": 0.34, "0 to 1.5 eV": 0.34}, "shares_at_the_fermi_level_percent": {"In 5p": 52, "Sr 4d": 19, "In 5s": 9, "Au 5d": 7, "the rest": 13}, "states_at_the_fermi_level_per_eV_per_atom_of_its_element": {"Sr 4d": 0.38, "Au 5d": 0.07, "In 5s": 0.07, "In 5p": 0.41}}, "ground_state": {"method": "r²SCAN", "program": "our DFT code", "energy_above_hull_meV_per_atom": 108, "magnetic_order": "none"}, "notes_on_the_results": {"notes": ["Within 1.5 eV of the Fermi level the density of states, per eV and atom and averaged over about 0.1 eV, is highest (0.44) at −0.15 eV. Within 1.5 eV of the Fermi level it is lowest (0.31) at +1.25 eV."]}, "run_times": {"this_property": ["Our DFT code, r²SCAN single point with density of states, 2 runs (11 atoms, 7×7×7 k-mesh, 13×13×13 k-mesh for the density of states): 63 s to 1.7 min each on 16 vCPUs (Intel Xeon).", "Of these, the runs added for the analysis of the shells (methods run: r²SCAN) used 17 vCPU-minutes.", "Of these, the runs added for the analysis of the Fermi level (methods run: r²SCAN) used 27 vCPU-minutes.", "A calculation may also rest on runs that weren't added for it."]}}